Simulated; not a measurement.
{"series": "Responses to fields and strains: Wurtzites with 4 B on cation sites, in a cell of 48 formula units, stress-free", "what_changes": "the host", "about": "These values are gathered from the members' own records, and the series may have further members that aren't given here. A pair of members is compared in the methods that have both. The methods disagree on it if two put it in opposite orders, each by more than any stated margin, and it's otherwise too close to tell if one is within that margin. Signs are counted likewise. A percentage is null where the mean size is within the margin. Agreement between methods doesn't show that they're right.", "quantities": [{"quantity": "the wurtzite phase's static permittivity along c", "methods_and_checks": [{"for": ["AlN", "Al0.75Sc0.25N", "Al0.67Sc0.33N"], "about": "DFT, for one domain at 0 K, from structures that the learned potential PET-MAD proposed. Each functional has its own relaxations. Against measurements, the static permittivity of stress-free cells in r²SCAN+rVV10 had errors of −35 to +15% (9 values) in AlN and its alloys."}, {"for": ["GaN", "Ga0.75Sc0.25N"], "about": "DFT, for one domain at 0 K, from structures that the learned potential PET-MAD proposed. Each functional has its own relaxations. Against measurements, the static permittivity of stress-free cells in r²SCAN+rVV10 had errors of +0 to +1% (2 values) in GaN."}], "members": [{"member": "AlN", "r²SCAN+rVV10": 9.61, "r²SCAN": 9.65, "PBEsol": 10.18, "LDA": 9.89, "HSE06": 9.52}, {"member": "GaN", "r²SCAN+rVV10": 10.92, "r²SCAN": 11.04, "PBEsol": 11.44, "LDA": 10.93, "HSE06": 10.59}, {"member": "Al0.75Sc0.25N", "r²SCAN+rVV10": 12.14, "r²SCAN": 12.16, "PBEsol": 13.02, "LDA": 12.81, "HSE06": 11.99}, {"member": "Al0.67Sc0.33N", "r²SCAN+rVV10": 16.86, "r²SCAN": 16.48, "PBEsol": 18.36, "LDA": 18.36, "HSE06": 16.04}, {"member": "Ga0.75Sc0.25N", "r²SCAN+rVV10": 12.68, "r²SCAN": 12.76, "PBEsol": 13.44, "LDA": 13.08, "HSE06": 12.29}], "agreement": {"margin": 0.05, "all methods": {"on_each_member's_sign": {"agree": 5, "disagree": 0}, "on_each_pair's_order": {"agree": 10, "disagree": 0}}, "r²SCAN against r²SCAN+rVV10": {"on_each_member's_sign": {"agree": 5, "disagree": 0}, "on_each_pair's_order": {"agree": 10, "disagree": 0}, "mean_difference": -0.024, "mean_absolute_difference_as_percent_of_the_mean_size": 1.0, "mean_absolute_difference_in_changes_between_members_as_percent_of_their_mean_size": 6.5}, "PBEsol against r²SCAN+rVV10": {"on_each_member's_sign": {"agree": 5, "disagree": 0}, "on_each_pair's_order": {"agree": 10, "disagree": 0}, "mean_difference": 0.846, "mean_absolute_difference_as_percent_of_the_mean_size": 6.8, "mean_absolute_difference_in_changes_between_members_as_percent_of_their_mean_size": 14.0}, "LDA against r²SCAN+rVV10": {"on_each_member's_sign": {"agree": 5, "disagree": 0}, "on_each_pair's_order": {"agree": 10, "disagree": 0}, "mean_difference": 0.572, "mean_absolute_difference_as_percent_of_the_mean_size": 4.6, "mean_absolute_difference_in_changes_between_members_as_percent_of_their_mean_size": 20.7}, "HSE06 against r²SCAN+rVV10": {"on_each_member's_sign": {"agree": 5, "disagree": 0}, "on_each_pair's_order": {"agree": 10, "disagree": 0}, "mean_difference": -0.356, "mean_absolute_difference_as_percent_of_the_mean_size": 2.9, "mean_absolute_difference_in_changes_between_members_as_percent_of_their_mean_size": 10.5}}}, {"quantity": "the wurtzite phase's e33, in C/m²", "methods_and_checks": [{"for": ["AlN", "Al0.75Sc0.25N", "Al0.67Sc0.33N"], "about": "DFT, for one domain at 0 K, from structures that the learned potential PET-MAD proposed. Each functional has its own relaxations. Against measurements, the constants e of stress-free cells in r²SCAN+rVV10 had errors of −13 to +24% (14 values) in AlN and its alloys."}, {"for": ["GaN", "Ga0.75Sc0.25N"], "about": "DFT, for one domain at 0 K, from structures that the learned potential PET-MAD proposed. Each functional has its own relaxations. This quantity wasn't checked against measurements in GaN."}], "members": [{"member": "AlN", "r²SCAN+rVV10": 1.39, "r²SCAN": 1.33, "PBEsol": 1.51, "LDA": 1.58, "HSE06": 1.44}, {"member": "GaN", "r²SCAN+rVV10": 0.6, "r²SCAN": 0.51, "PBEsol": 0.62, "LDA": 0.69, "HSE06": 0.61}, {"member": "Al0.75Sc0.25N", "r²SCAN+rVV10": 2.25, "r²SCAN": 2.15, "PBEsol": 2.38, "LDA": 2.52, "HSE06": 2.24}, {"member": "Al0.67Sc0.33N", "r²SCAN+rVV10": 2.15, "r²SCAN": 2.04, "PBEsol": 2.34, "LDA": 2.56, "HSE06": 2.17}, {"member": "Ga0.75Sc0.25N", "r²SCAN+rVV10": 1.57, "r²SCAN": 1.47, "PBEsol": 1.55, "LDA": 1.67, "HSE06": 1.49}], "agreement": {"margin": 0.015, "all methods": {"on_each_member's_sign": {"agree": 5, "disagree": 0}, "on_each_pair's_order": {"agree": 9, "disagree": 1}}, "r²SCAN against r²SCAN+rVV10": {"on_each_member's_sign": {"agree": 5, "disagree": 0}, "on_each_pair's_order": {"agree": 10, "disagree": 0}, "mean_difference": -0.092, "mean_absolute_difference_as_percent_of_the_mean_size": 5.8, "mean_absolute_difference_in_changes_between_members_as_percent_of_their_mean_size": 2.7}, "PBEsol against r²SCAN+rVV10": {"on_each_member's_sign": {"agree": 5, "disagree": 0}, "on_each_pair's_order": {"agree": 10, "disagree": 0}, "mean_difference": 0.088, "mean_absolute_difference_as_percent_of_the_mean_size": 6.0, "mean_absolute_difference_in_changes_between_members_as_percent_of_their_mean_size": 13.1}, "LDA against r²SCAN+rVV10": {"on_each_member's_sign": {"agree": 5, "disagree": 0}, "on_each_pair's_order": {"agree": 9, "disagree": 1}, "mean_difference": 0.212, "mean_absolute_difference_as_percent_of_the_mean_size": 13.3, "mean_absolute_difference_in_changes_between_members_as_percent_of_their_mean_size": 20.0}, "HSE06 against r²SCAN+rVV10": {"on_each_member's_sign": {"agree": 5, "disagree": 0}, "on_each_pair's_order": {"agree": 10, "disagree": 0}, "mean_difference": -0.002, "mean_absolute_difference_as_percent_of_the_mean_size": 2.1, "mean_absolute_difference_in_changes_between_members_as_percent_of_their_mean_size": 7.1}}}, {"quantity": "the wurtzite phase's d33 with its plane clamped, in pm/V", "methods_and_checks": [{"for": ["AlN", "Al0.75Sc0.25N", "Al0.67Sc0.33N"], "about": "DFT, for one domain at 0 K, from structures that the learned potential PET-MAD proposed. Each functional has its own relaxations. Against measurements, the constants d of stress-free cells in r²SCAN+rVV10 had errors of −22 to +28% (9 values) in AlN and its alloys."}, {"for": ["GaN", "Ga0.75Sc0.25N"], "about": "DFT, for one domain at 0 K, from structures that the learned potential PET-MAD proposed. Each functional has its own relaxations. This quantity wasn't checked against measurements in GaN."}], "members": [{"member": "AlN", "r²SCAN+rVV10": 3.51, "r²SCAN": 3.38, "PBEsol": 4.12, "LDA": 4.1, "HSE06": 3.66}, {"member": "GaN", "r²SCAN+rVV10": 1.43, "r²SCAN": 1.25, "PBEsol": 1.55, "LDA": 1.61, "HSE06": 1.47}, {"member": "Al0.75Sc0.25N", "r²SCAN+rVV10": 9.18, "r²SCAN": 8.68, "PBEsol": 10.81, "LDA": 11.27, "HSE06": 9.18}, {"member": "Al0.67Sc0.33N", "r²SCAN+rVV10": 10.96, "r²SCAN": 10.37, "PBEsol": 13.7, "LDA": 14.46, "HSE06": 11.23}, {"member": "Ga0.75Sc0.25N", "r²SCAN+rVV10": 5.84, "r²SCAN": 5.46, "PBEsol": 6.11, "LDA": 6.29, "HSE06": 5.47}], "agreement": {"margin": 0.05, "all methods": {"on_each_member's_sign": {"agree": 5, "disagree": 0}, "on_each_pair's_order": {"agree": 10, "disagree": 0}}, "r²SCAN against r²SCAN+rVV10": {"on_each_member's_sign": {"agree": 5, "disagree": 0}, "on_each_pair's_order": {"agree": 10, "disagree": 0}, "mean_difference": -0.356, "mean_absolute_difference_as_percent_of_the_mean_size": 5.8, "mean_absolute_difference_in_changes_between_members_as_percent_of_their_mean_size": 5.0}, "PBEsol against r²SCAN+rVV10": {"on_each_member's_sign": {"agree": 5, "disagree": 0}, "on_each_pair's_order": {"agree": 10, "disagree": 0}, "mean_difference": 1.07, "mean_absolute_difference_as_percent_of_the_mean_size": 17.4, "mean_absolute_difference_in_changes_between_members_as_percent_of_their_mean_size": 26.7}, "LDA against r²SCAN+rVV10": {"on_each_member's_sign": {"agree": 5, "disagree": 0}, "on_each_pair's_order": {"agree": 10, "disagree": 0}, "mean_difference": 1.36, "mean_absolute_difference_as_percent_of_the_mean_size": 22.0, "mean_absolute_difference_in_changes_between_members_as_percent_of_their_mean_size": 33.5}, "HSE06 against r²SCAN+rVV10": {"on_each_member's_sign": {"agree": 5, "disagree": 0}, "on_each_pair's_order": {"agree": 10, "disagree": 0}, "mean_difference": 0.018, "mean_absolute_difference_as_percent_of_the_mean_size": 2.7, "mean_absolute_difference_in_changes_between_members_as_percent_of_their_mean_size": 5.8}}}, {"quantity": "the wurtzite phase's thickness coupling kt², in %", "methods_and_checks": [{"for": ["AlN", "Al0.75Sc0.25N", "Al0.67Sc0.33N"], "about": "DFT, for one domain at 0 K, from structures that the learned potential PET-MAD proposed. Each functional has its own relaxations. Against measurements, the coupling of stress-free cells in r²SCAN+rVV10 had errors of −4 to +94% (7 values) in AlN and its alloys."}, {"for": ["GaN", "Ga0.75Sc0.25N"], "about": "DFT, for one domain at 0 K, from structures that the learned potential PET-MAD proposed. Each functional has its own relaxations. This quantity wasn't checked against measurements in GaN."}], "members": [{"member": "AlN", "r²SCAN+rVV10": 5.4, "r²SCAN": 5.0, "PBEsol": 6.5, "LDA": 6.9, "HSE06": 5.9}, {"member": "GaN", "r²SCAN+rVV10": 0.9, "r²SCAN": 0.7, "PBEsol": 0.9, "LDA": 1.1, "HSE06": 0.9}, {"member": "Al0.75Sc0.25N", "r²SCAN+rVV10": 16.1, "r²SCAN": 14.8, "PBEsol": 18.2, "LDA": 20.0, "HSE06": 16.2}, {"member": "Al0.67Sc0.33N", "r²SCAN+rVV10": 13.6, "r²SCAN": 12.7, "PBEsol": 16.5, "LDA": 18.6, "HSE06": 14.6}, {"member": "Ga0.75Sc0.25N", "r²SCAN+rVV10": 7.5, "r²SCAN": 6.6, "PBEsol": 7.4, "LDA": 8.3, "HSE06": 7.0}], "agreement": {"margin": 0.15, "all methods": {"on_each_member's_sign": {"agree": 5, "disagree": 0}, "on_each_pair's_order": {"agree": 10, "disagree": 0}}, "r²SCAN against r²SCAN+rVV10": {"on_each_member's_sign": {"agree": 5, "disagree": 0}, "on_each_pair's_order": {"agree": 10, "disagree": 0}, "mean_difference": -0.74, "mean_absolute_difference_as_percent_of_the_mean_size": 8.5, "mean_absolute_difference_in_changes_between_members_as_percent_of_their_mean_size": 7.0}, "PBEsol against r²SCAN+rVV10": {"on_each_member's_sign": {"agree": 5, "disagree": 0}, "on_each_pair's_order": {"agree": 10, "disagree": 0}, "mean_difference": 1.2, "mean_absolute_difference_as_percent_of_the_mean_size": 14.3, "mean_absolute_difference_in_changes_between_members_as_percent_of_their_mean_size": 21.0}, "LDA against r²SCAN+rVV10": {"on_each_member's_sign": {"agree": 5, "disagree": 0}, "on_each_pair's_order": {"agree": 10, "disagree": 0}, "mean_difference": 2.28, "mean_absolute_difference_as_percent_of_the_mean_size": 26.2, "mean_absolute_difference_in_changes_between_members_as_percent_of_their_mean_size": 32.9}, "HSE06 against r²SCAN+rVV10": {"on_each_member's_sign": {"agree": 5, "disagree": 0}, "on_each_pair's_order": {"agree": 10, "disagree": 0}, "mean_difference": 0.22, "mean_absolute_difference_as_percent_of_the_mean_size": 4.8, "mean_absolute_difference_in_changes_between_members_as_percent_of_their_mean_size": 9.1}}}, {"quantity": "the wurtzite phase's C33, in GPa", "methods_and_checks": [{"for": ["AlN", "Al0.75Sc0.25N", "Al0.67Sc0.33N"], "about": "DFT, for one domain at 0 K, from structures that the learned potential PET-MAD proposed. Each functional has its own relaxations. Against measurements, the stiffness of stress-free cells in r²SCAN+rVV10 had errors of −16 to +14% (19 values) in AlN and its alloys."}, {"for": ["GaN", "Ga0.75Sc0.25N"], "about": "DFT, for one domain at 0 K, from structures that the learned potential PET-MAD proposed. Each functional has its own relaxations. Against measurements, the stiffness of stress-free cells in r²SCAN+rVV10 had errors of −2 to +5% (5 values) in GaN."}], "members": [{"member": "AlN", "r²SCAN+rVV10": 396.0, "r²SCAN": 394.0, "PBEsol": 367.0, "LDA": 385.0, "HSE06": 394.0}, {"member": "GaN", "r²SCAN+rVV10": 417.0, "r²SCAN": 410.0, "PBEsol": 397.0, "LDA": 426.0, "HSE06": 416.0}, {"member": "Al0.75Sc0.25N", "r²SCAN+rVV10": 244.0, "r²SCAN": 248.0, "PBEsol": 220.0, "LDA": 224.0, "HSE06": 244.0}, {"member": "Al0.67Sc0.33N", "r²SCAN+rVV10": 196.0, "r²SCAN": 197.0, "PBEsol": 171.0, "LDA": 177.0, "HSE06": 193.0}, {"member": "Ga0.75Sc0.25N", "r²SCAN+rVV10": 268.0, "r²SCAN": 269.0, "PBEsol": 254.0, "LDA": 266.0, "HSE06": 272.0}], "agreement": {"margin": 1.5, "all methods": {"on_each_member's_sign": {"agree": 5, "disagree": 0}, "on_each_pair's_order": {"agree": 10, "disagree": 0}}, "r²SCAN against r²SCAN+rVV10": {"on_each_member's_sign": {"agree": 5, "disagree": 0}, "on_each_pair's_order": {"agree": 10, "disagree": 0}, "mean_difference": -0.6, "mean_absolute_difference_as_percent_of_the_mean_size": 1.0, "mean_absolute_difference_in_changes_between_members_as_percent_of_their_mean_size": 4.2}, "PBEsol against r²SCAN+rVV10": {"on_each_member's_sign": {"agree": 5, "disagree": 0}, "on_each_pair's_order": {"agree": 10, "disagree": 0}, "mean_difference": -22.4, "mean_absolute_difference_as_percent_of_the_mean_size": 7.4, "mean_absolute_difference_in_changes_between_members_as_percent_of_their_mean_size": 5.9}, "LDA against r²SCAN+rVV10": {"on_each_member's_sign": {"agree": 5, "disagree": 0}, "on_each_pair's_order": {"agree": 10, "disagree": 0}, "mean_difference": -8.6, "mean_absolute_difference_as_percent_of_the_mean_size": 4.0, "mean_absolute_difference_in_changes_between_members_as_percent_of_their_mean_size": 12.6}, "HSE06 against r²SCAN+rVV10": {"on_each_member's_sign": {"agree": 5, "disagree": 0}, "on_each_pair's_order": {"agree": 10, "disagree": 0}, "mean_difference": -0.4, "mean_absolute_difference_as_percent_of_the_mean_size": 0.7, "mean_absolute_difference_in_changes_between_members_as_percent_of_their_mean_size": 2.7}}}]}